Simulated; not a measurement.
{"formula": "Sr5In3", "space_group": "I4/mcm", "property": "optical response and colour of a metal", "method": {"name": "r²SCAN", "program": "dft", "known_error": "In our tests on 21 metals, its reflectance near 633 nm missed the measured one by 4 percentage points in the median, but by 19 to 28 in copper, TiN and AuAl₂, and in an earlier test by 38 in VN."}, "notes": ["The spectrum is that of independent particles, without local fields or spin–orbit coupling. The free electrons' damping isn't calculated, but taken as 0.1 eV. The transitions between bands are smeared by 0.1 eV, and their lifetimes, which would smooth peaks and dips, are left out.", "A reflectance is a flat surface's at normal incidence, and the colour is that of its mirror reflection in daylight. They and ε are means over polarisations. The film is free-standing and has that mean ε, and the sunlight is AM1.5G. The sphere is far smaller than the wavelength, and a value for a range is a mean over photon energy.", "These are the figures of the magnetic order that is given, and can change much with that order. The plasma energy and colour can be far off if the moments are false.", "The lowest plasmon is taken as the first energy at which ε₁ rises through zero with an ε₂ under 2, or under 5 if that zero is sharp. The strongest peak of energy loss can lie far higher. Over 8 eV ε₁ often grazes zero, so the plasmon can be many eV wide, and another zero could have counted. Its energy hasn't been tested against measurement."], "caution": "The crystal's structure or ground state is in some doubt; see the notes after the results.", "structure": {"cell": {"a": 8.778, "c": 16.511}, "sites": [["Sr", "4c", 0, 0, 0], ["Sr", "16l", 0.1772, 0.6772, 0.1446], ["In", "4a", 0, 0, 0.25], ["In", "8h", 0.3865, 0.8865, 0]], "relaxed_in": "r²SCAN", "starting_structure": "a measured one from the Crystallography Open Database"}, "values": {"unscreened_plasma_energy_of_free_electrons_eV": 1.81, "polarisation_of_plasmon_and_onset": "none, as they are those of the mean ε", "lowest_plasmon_eV": 9.73, "interband_onset_eV": null, "reflectance_percent": {"450 nm": 49, "550 nm": 64, "633 nm": 58, "650 nm": 56}, "permittivity_at_633_nm": {"ε1": -4.9, "ε2": 17}, "interband_ε2": {"0.5 eV": 50, "0.75 eV": 27, "1 eV": 14, "1.25 eV": 16, "1.5 eV": 18, "2 eV": 17, "3 eV": 3.9, "5 eV": 3.8}, "plasmonic_quality_−ε1/ε2_at_633_nm": 0.28, "colour_CIELAB": {"L*": 83, "a*": -9, "b*": 12, "C*": 15}, "sunlight_absorbed_by_an_opaque_piece_percent": 47, "daylight_through_a_10_nm_film_percent": 37, "width_of_hyperbolic_range_eV": 0.0, "absorption_of_a_small_sphere_in_water_um2_per_um3": {"400 to 700 nm": 39, "700 to 1350 nm": 7.8}, "mean_interband_ε2_from_800_to_2500_nm": 22}, "ground_state": {"method": "r²SCAN", "program": "dft", "energy_above_hull_meV_per_atom": 9, "magnetic_order": "ferromagnetic"}, "notes_on_the_results": {"notes": ["The DFT code chose how many empty bands to sum for the spectrum, and its ε₁ includes the higher ones' part at each photon energy. The spectrum's run starts from the saved density of an earlier SCF, which was checked to have the ground state's energy and moments. That SCF may have taken several tries, with other starts or solvers. Those count in the run's time, but not in its input, iterations or warnings.", "The mean ε₁ first rises through zero at 1.06 eV, but with an ε₂ of 13 that is too damped to count as a plasmon. The lowest zero that is sharp, or has little loss, is the plasmon at 9.73 eV.", "Up to 8 eV, the mean ε₂ of the transitions between bands has local peaks of 19 at 1.8 eV and 5.4 at 4.5 eV. It is already over 1 at 0.3 eV, the lowest energy that is looked at, so no onset is given. A clear window, in which it stays under 1 just above the plasmon, is looked for only where the plasmon lies under 5 eV.", "Between 0.5 and 5 eV, a small sphere of it in water absorbs with its most prominent peak at 2.80 eV, where its cross-section for each volume is 72 μm² per μm³ and ε is −2.5 + 3.6i. By 5 eV that cross-section has risen further, to 89. The sphere's plasmon needs ε₁ near −3.5 and a small ε₂.", "From 3.46 eV to 3.69 eV, ε₁ is negative for one polarisation and positive for another, and that is the widest of several such stretches. But to count as hyperbolic it has to be larger in size than ε₂ in both, and no such range is 0.05 eV wide. Within that stretch it comes nearest at 3.55 eV, where ε is −0.31 + 3.9i across c and 0.31 + 3.9i along c.", "The remaining notes are on the crystal's structure and ground state.", "DFT often gives a metal weak moments that the real one lacks, so this one's may not be real."]}, "run_times": {"this_property": ["r²SCAN single point with independent-particle optics (16 atoms, 147 k-points, k·p interpolation between the k-points, spin-polarised): 1.7 h on 16 vCPUs (Intel Xeon)."]}}